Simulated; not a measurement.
{"formula": "LaCu2Si2", "space_group": "I4/mmm", "property": "orbital make-up of the electronic states", "method": {"name": "r²SCAN, with Löwdin's projections of the states", "program": "our DFT code", "known_error": "In our tests on 61 crystals, our DFT code and VASP agreed within 0.05 eV on a centre and 1 point on a share nine times in ten, but another choice of orbitals often changes a share by 10 to 60% of itself, and typically moves a centre by 0.1 eV, or by 0.3 for an early metal's d and 0.7 for a metal's p."}, "notes": ["Our DFT code projects the states on free atoms' orbitals, made orthogonal by Löwdin's method, and our own script averages over energy, so counts and shares are approximate.", "A shell's centre is the mean energy of the middle 80% of its filled states, over all its element's atoms, and its marks are the means around their 10% and 90% points. Its count includes its share of the bonds, so a formally empty shell has one too.", "Energies are from the Fermi level, and states are counted down to −12 eV, or −17 for La 5d and Si 3p. A shell may have gaps between its marks, so its centre is a mean and needn't be a level. Weight in a distant band can pull a mark far out, and the centre too.", "Densities of states are of both spins, and are converged to about 5%, except beside narrow peaks and in dips. Those at the Fermi level are averaged over about 0.1 eV, so beside a steep edge they take in its tail.", "The rest of the states lies in shells that aren't named, such as most elements' outer s, or in no orbital, as between the atoms. Most metals' empty p shells aren't projected on, so their neighbours' counts and shares take in part of that weight.", "The d shell of La is wide enough to take in part of the neighbours' states, so its weight in the filled states and at the Fermi level can be too high.", "The f shell of La is empty in the free atom, so its count is mixed in from other states, and its weight in the filled states and at the Fermi level depends much on the projection."], "caution": "The crystal's structure or ground state is in some doubt; see the notes after the results.", "structure": {"cell": {"a": 4.153, "c": 9.874}, "sites": [["La", "2a", 0, 0, 0], ["Cu", "4d", 0, 0.5, 0.25], ["Si", "4e", 0, 0, 0.3765]], "relaxed_in": "r²SCAN", "starting_structure": "a calculated one from the Materials Project"}, "values": {"filled_shells": {"La 5d": {"electrons_per_atom": 2.4, "centre_eV": -2.84, "lower_mark_eV": -8.2, "upper_mark_eV": -0.5}, "La 4f": {"electrons_per_atom": 0.2, "centre_eV": -2.08, "lower_mark_eV": -5.6, "upper_mark_eV": -0.2}, "Cu 3d": {"electrons_per_atom": 9.7, "centre_eV": -3.56, "lower_mark_eV": -4.5, "upper_mark_eV": -2.4}, "Si 3p": {"electrons_per_atom": 3.2, "centre_eV": -3.22, "lower_mark_eV": -6.8, "upper_mark_eV": -0.9}}, "states_at_the_fermi_level_per_eV_per_atom": 0.28, "mean_states_per_eV_per_atom_in_ranges_from_the_fermi_level": {"−1.5 to 0 eV": 0.49, "−0.3 to 0 eV": 0.31, "0 to 0.3 eV": 0.25, "0 to 1.5 eV": 0.25}, "shares_at_the_fermi_level_percent": {"Si 3p": 40, "La 5d": 27, "Cu 3d": 14, "La 4f": 6, "the rest": 13}, "states_at_the_fermi_level_per_eV_per_atom_of_its_element": {"La 5d": 0.38, "La 4f": 0.078, "Cu 3d": 0.097, "Si 3p": 0.28}}, "ground_state": {"method": "r²SCAN", "program": "our DFT code", "energy_above_hull_meV_per_atom": 0, "magnetic_order": "none"}, "notes_on_the_results": {"notes": ["Within 1.5 eV of the Fermi level the density of states, per eV and atom and averaged over about 0.1 eV, is highest (0.90) at −1.35 eV. It stays above half of that from −2.33 to −0.93 eV. Within 1.5 eV of the Fermi level it is lowest (0.14) at +0.55 eV.", "The remaining notes are on the crystal's structure and ground state.", "Learned potentials relaxed some other structures of this formula and put them higher, and DFT didn't calculate them, so one may still be lower."]}, "run_times": {"this_property": ["Our DFT code, r²SCAN single point with density of states (5 atoms, 9×9×9 k-mesh, 17×17×17 k-mesh for the density of states): 30 s on 4 vCPUs (Intel Xeon)."]}}